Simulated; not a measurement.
{"formula": "Y5Mg4Pd", "space_group": "P4/mmm", "property": "magnetic ground state among collinear orders", "method": {"name": "r²SCAN", "program": "dft", "known_error": "On metals with no moment on V to Ni or in an f shell in our tests, it told rightly whether a magnet has a net moment or is an antiferromagnet in 4 of 7, gave moments to 7 of 18 that have no magnetic order, and made weak magnets' moments several times too large. Its competing phases and elements may have used any of our builds. Put on one zero, their energies agreed within 0.13 meV per atom in nine of ten, but about one magnetic run in fifty ended in another state."}, "notes": ["The moments are spins alone, and a site's is that within a sphere whose radius is about 0.4 of its atom's shortest bond.", "A label such as Y1 counts that element's sites, in the structure's order.", "The polarisation is averaged over about 0.1 eV."], "caution": "Some of these results are doubtful; see the notes after them.", "values": {"magnetic_order": "ferromagnetic", "kind_of_order_is_decided_in_this_method": false, "net_moment_μB_per_formula_unit": 0.74, "magnetisation_T": 0.033, "site_moments_μB": {"Y1": 0.05, "Y2": 0.14}, "spin_polarisation_at_fermi_level_percent": 7, "list_of_orders": [{"order": "parallel spins", "energy_meV_per_magnetic_atom": 0}, {"order": "parallel spins on Y1 with Y2 opposed (0.2 μB on Y)", "energy_meV_per_magnetic_atom": 0.5}, {"order": "no moments", "energy_meV_per_magnetic_atom": 16.5}]}, "structure": {"cell": {"a": 3.684, "c": 19.345}, "sites": [["Y", "1a", 0, 0, 0], ["Y", "2g", 0, 0, 0.2075], ["Y", "2g", 0, 0, 0.4153], ["Mg", "2h", 0.5, 0.5, 0.1041], ["Mg", "2h", 0.5, 0.5, 0.3092], ["Pd", "1d", 0.5, 0.5, 0.5]], "relaxed_in": "r²SCAN", "starting_structure": "a calculated one from the Alexandria database"}, "ground_state": {"method": "r²SCAN", "program": "dft", "energy_above_hull_meV_per_atom": 23}, "notes_on_the_results": {"notes": ["By their coarse meshes of k-points, the list's energies can be several meV off.", "The magnetic order is undecided, since the lowest states are too close to rank with confidence. One of them has a net moment of 0.4 μB per formula unit, and the values are for another. DFT often gives a metal weak moments that the real one lacks, so this one's may not be real.", "No state is clearly lower than this one, of those found from nine collinear starts. The list's distances and energies, per magnetic atom, are from rougher runs with fewer k-points, on the structure relaxed from parallel spins. With the two compared states relaxed and with the full k-points, the best other state lies 12.0 meV per magnetic atom higher. One rougher run, whose opposed spins are slight within the atomic spheres, ended 0.1 meV per magnetic atom above parallel spins, and isn't counted among the other states. So parallel spins may lead by less or not at all. The atoms that count as magnetic here are 2/5 of the Y."]}}